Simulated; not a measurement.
{"property": "formation energy and charge levels of a defect in a 2D semiconductor or insulator", "host": "monolayer MoS₂ (2H)", "formula": "MoS2", "defect": "Si on a site of Mo", "symbol": "Si_Mo", "series": ["Atoms on a site of Mo, in monolayer MoS₂, with what is put in changing", "Monolayers with Si on the site of a cation, with the host changing"], "method": "Plane-wave PAW DFT in our DFT code, on a free-standing monolayer that repeats only in its plane, with no symmetry and no vibrations. r²SCAN+rVV10 made 88 rough relaxations in a cell of 48 sites at one k-point, from different sites, remade bonds, random moves and net spins, and from the lowest neutral shapes among 120 relaxations in the learned potential PET-MAD and in another. r²SCAN+rVV10 relaxed the lowest few at each charge in the main cell of 108 sites at Γ, and HSE06, which has no dispersion here, relaxed the lowest few of those, and each charge's shape at the next. r²SCAN+rVV10 also tried HSE06's lowest. rev-vdW-DF2 relaxed only r²SCAN+rVV10's lowest, or failing that HSE06's. Each of these three functionals has its own lattice, which is held. Forces were brought under 0.025 eV/Å. The charges from −2 to +2 were tried. The screened hybrid is a single point on HSE06's structure. It is r²SCAN with a share of exact exchange that follows the sheet's calculated screening, from 6% at short range to 100% at long range. Spin–orbit coupling is only in the values that name it, which are single points with any moment along the normal. Each listed charge's lowest state in the main cell was tested by our DFT code's search for lower electronic states. A charged cell is corrected to a lone defect by our own form of the dielectric-slab correction (after Komsa and others, Phys. Rev. X 4, 031044), with r²SCAN+rVV10's static polarisabilities and the far atoms' potentials.", "lab_check_and_known_error": "This kind missed its lab check for levels, sites and ionisation energies, and passed it for the type of doping. The levels were measured by tunnelling in Mo and W dichalcogenides on substrates, while these sheets are free, and are themselves uncertain by 0.1 to 0.35 eV. With spin–orbit shifts added, HSE06's one-electron levels missed 21 measured depths by 0.30 eV on average (14% of the gap, against a mark of 10%), mostly by being shallower, and ordered 87% of clearly different pairs rightly. Its charge transition levels missed 12 by 0.29 eV (15%), the screened hybrid's by 0.27 (14%), and both ordered only 55% rightly. HSE06 had the measured type of doping in 24 of 26 cases, and the site, shape or spin in 10 of 14, some of them measured on thicker crystals, and two hosts' ionisation energies missed by 3% on average. Before doubtful measurements were set aside those were 25 of 29, 10 of 15 and, for three hosts, 6%. No formation energy was checked against a measurement. In r²SCAN+rVV10, and mostly in Mo and W dichalcogenides, a cell about twice as large moved formation energies and levels by 0.02 eV on average (under 1% of the mean energy or gap), though a shallow carrier's can move by 0.2. In that functional VASP repeated 49 formation energies to 0.02 eV on average (0.7% of their mean size), and 99 levels to under 0.01 eV (0.3% of the gap). In 59 cases from across this kind, a search with three times the starts found an HSE06 state that was over 0.1 eV lower (4% of a typical gap) at 10 of 195 charges, by up to 0.85 eV, though at none in a Mo or W dichalcogenide.", "definitions": "A defect counts as named while its guests stay near their sites and no other atom leaves its own by most of a bond. Other defects of the same atoms, such as swaps, weren't searched in full. Charge transition levels are thermodynamic, between the lowest shapes and spins found at each charge, and include the weakly screened energy of charging a sheet in vacuum. Of the band gaps, only the screened hybrid's and G₀W₀'s have that energy too, so a level just beyond another method's edge (a negative depth) can be inside a free sheet's gap. The screened hybrid's depths can be a few tenths of an eV too large, as its gap is mostly wider than G₀W₀'s and lacks spin–orbit coupling. A substrate or a dielectric would narrow the gap, and make donors and acceptors shallower. A carrier spreads over the cell if its mean weight on the outer half of the atoms is over 60% of that on all. A charge that is only such a carrier isn't counted, and a method that doesn't hold a charge has no value for its levels. A defect that is positive at mid-gap acts as a donor, and one that is negative as an acceptor, while a neutral one may still be a deep trap. There two charges are given where a level lies within 0.1 eV, and a neutral defect's spread carrier counts as given up. The screening length is 2π times the in-plane polarisability. One-electron levels are Kohn–Sham eigenvalues above that method's valence band, aligned by the far atoms with no charge correction. They're among the ten bands on either side of the last filled one, less those that spread over the cell. Without spin or spin–orbit coupling each holds two electrons. HSE06's solid reservoirs have r²SCAN+rVV10's cells, which are scaled to its own minimum unless they hold layers, chains or molecules. In a limit that is rich in one of the host's elements, the monolayer sets the other's, and no further compound is considered. A method in which the monolayer is unstable against its elements has no such limits. Heights count from the bent sheet, and nearest atoms are in Å from the defect's middle, with z along the normal. Moments are Hirshfeld's. A small v is a vacancy.", "notes": ["Si_Mo(+1) is counted, in r²SCAN+rVV10 and the runs that start from it, with a net spin of 1 μB and another shape. There: One Si lies 0.38 Å along the normal and 0.47 Å sideways from a site of Mo, with 5 S at 2.20 (×2), 2.26 and 2.31 (×2) Å and 2 Mo at 2.82 and 2.84 Å. From it, that site's other neighbours are 1 S at 3.35 Å. The sheet bends by 0.2 Å across the cell.", "Si_Mo(+1) has another spin within 0.05 eV in HSE06, so its spin is undecided.", "Si_Mo(0) has another spin within 0.05 eV in HSE06, so its spin is undecided.", "In HSE06 the level to the charge +2 lies well inside the valence band, and isn't listed.", "In HSE06 the charge +1 is stable over less than 0.15 eV, which is within the method's error."], "host_values": {"lattice_constants_Å": {"HSE06": [3.15], "r²SCAN+rVV10": [3.172], "rev-vdW-DF2": [3.17]}, "bonds_in_HSE06_Å": {"Mo–S": [2.39]}, "band_gap_eV": {"HSE06": 2.22, "screened hybrid": 2.75, "r²SCAN+rVV10": 1.77, "rev-vdW-DF2": 1.73, "r²SCAN+rVV10 with spin–orbit coupling": 1.73, "G₀W₀ from r²SCAN, on HSE06's structure": 2.49}, "valence_band_from_the_vacuum_eV": {"HSE06": -6.38, "screened hybrid": -6.66, "r²SCAN+rVV10": -6.16, "rev-vdW-DF2": -6.16, "r²SCAN+rVV10 with spin–orbit coupling": -6.12}, "static_screening_length_in_r²SCAN+rVV10_Å": 42.2, "formation_energy_eV_per_formula_unit": {"HSE06": -2.92, "r²SCAN+rVV10": -2.78, "rev-vdW-DF2": -2.68}}, "formation_energy_when_neutral_eV": {"from diamond-structure Si and bcc Mo": {"HSE06": 4.42, "r²SCAN+rVV10": 4.18, "rev-vdW-DF2": 4.21}, "on the two limits": "They are lower bounds, since a guest's own compounds with the host's elements may form first, which can raise them by several eV.", "Mo-rich, with Si from diamond-structure Si": {"HSE06": 4.42, "r²SCAN+rVV10": 4.18, "rev-vdW-DF2": 4.21}, "S-rich, with Si from diamond-structure Si": {"HSE06": 1.5, "r²SCAN+rVV10": 1.41, "rev-vdW-DF2": 1.53}}, "charge_with_the_Fermi_level_at_mid_gap": {"HSE06": "0", "screened hybrid": "0", "r²SCAN+rVV10": "0", "rev-vdW-DF2": "0 or -1"}, "charges_stable_within_the_gap": {"HSE06": [1, 0, -1, -2], "screened hybrid": [1, 0, -1, -2]}, "charge_transition_levels": [{"transition": "(+1/0)", "caution": "Some of these results are doubtful; see the notes after them.", "from_the_vacuum_eV": {"HSE06": -6.25, "screened hybrid": -6.28, "r²SCAN+rVV10": -6.24, "rev-vdW-DF2": -6.2, "r²SCAN+rVV10 with spin–orbit coupling": -6.23}, "above_the_valence_band_eV": {"HSE06": 0.13, "screened hybrid": 0.38, "r²SCAN+rVV10": -0.08, "rev-vdW-DF2": -0.04, "r²SCAN+rVV10 with spin–orbit coupling": -0.11}, "below_the_conduction_band_eV": {"HSE06": 2.1, "screened hybrid": 2.37, "r²SCAN+rVV10": 1.85, "rev-vdW-DF2": 1.77, "r²SCAN+rVV10 with spin–orbit coupling": 1.84}, "notes_on_the_results": {"caution": ["At the charge +1, r²SCAN+rVV10 has another shape or spin than HSE06, and rev-vdW-DF2 starts from that."]}}, {"transition": "(0/-1)", "from_the_vacuum_eV": {"HSE06": -5.12, "screened hybrid": -5.09, "r²SCAN+rVV10": -5.11, "rev-vdW-DF2": -5.21, "r²SCAN+rVV10 with spin–orbit coupling": -5.11}, "above_the_valence_band_eV": {"HSE06": 1.26, "screened hybrid": 1.57, "r²SCAN+rVV10": 1.05, "rev-vdW-DF2": 0.95, "r²SCAN+rVV10 with spin–orbit coupling": 1.01}, "below_the_conduction_band_eV": {"HSE06": 0.96, "screened hybrid": 1.19, "r²SCAN+rVV10": 0.72, "rev-vdW-DF2": 0.78, "r²SCAN+rVV10 with spin–orbit coupling": 0.72}}, {"transition": "(-1/-2)", "from_the_vacuum_eV": {"HSE06": -4.37, "screened hybrid": -4.32, "r²SCAN+rVV10": -4.32, "rev-vdW-DF2": -4.42, "r²SCAN+rVV10 with spin–orbit coupling": -4.32}, "above_the_valence_band_eV": {"HSE06": 2.0, "screened hybrid": 2.34, "r²SCAN+rVV10": 1.84, "rev-vdW-DF2": 1.74, "r²SCAN+rVV10 with spin–orbit coupling": 1.8}, "below_the_conduction_band_eV": {"HSE06": 0.22, "screened hybrid": 0.41, "r²SCAN+rVV10": -0.07, "rev-vdW-DF2": -0.01, "r²SCAN+rVV10 with spin–orbit coupling": -0.07}}], "agreement_of_the_methods": "HSE06, r²SCAN+rVV10 and rev-vdW-DF2 agree on the sign of the formation energy from the elements, and span 0.24 eV, or 5% of the largest. HSE06, screened hybrid, r²SCAN+rVV10 and rev-vdW-DF2 agree on its charge at mid-gap, though a level lies close to there. From the vacuum, the 4 functionals' (+1/0) levels span 0.08 eV, or 4% of HSE06's gap. From the vacuum, the 4 functionals' (0/-1) levels span 0.12 eV, or 5% of HSE06's gap. From the vacuum, the 4 functionals' (-1/-2) levels span 0.10 eV, or 5% of HSE06's gap.", "states": [{"charge": 1, "method": "HSE06", "net_spin_μB": 3, "structure": "One Si lies on a site of Mo, with 6 S at 2.33 Å.", "largest_moments_μB": ["Mo 0.40", "Mo 0.40", "Mo 0.40", "Mo 0.40", "Mo 0.40", "Mo 0.40", "Si 0.10"], "Bader_charges_e": ["Si +2.37"], "one_electron_levels_in_the_gap_eV": {"HSE06": ["1.86: up, empty, 76% on Mo, 24% on S", "0.94: down, empty, 68% on Mo, 26% on S, 6% on Si", "1.01 (×2): down, empty, 64% on Mo, 33% on S"], "r²SCAN+rVV10 with spin–orbit coupling": ["0.04: filled", "0.35 (×2): empty", "0.60: empty", "1.55: empty"]}, "charge_correction_eV": 0.74, "nearest_atoms": ["Si 0.00 0.00 0.00", "S 0.00 1.79 -1.48", "S -1.55 -0.90 -1.48", "S 1.55 -0.90 1.48", "S -1.55 -0.90 1.48", "S 0.00 1.80 1.48", "S 1.55 -0.90 -1.48", "Mo -1.61 2.80 0.00", "Mo 1.62 -2.79 0.00", "Mo 3.23 -0.01 0.00", "Mo 1.61 2.80 0.00", "Mo -3.23 -0.01 0.00", "Mo -1.63 -2.79 0.00"], "next_states_found": [{"higher_by_eV": {"HSE06": 0.01}, "net_spin_μB": 1, "structure": "One Si lies on a site of Mo, with 6 S at 2.33 Å. Its moments are opposed (a broken-symmetry state), so this isn't a true gap between multiplets."}, {"higher_by_eV": {"HSE06": 0.04}, "net_spin_μB": 1, "structure": "One Si lies 0.38 Å along the normal and 0.44 Å sideways from a site of Mo, with 5 S at 2.19 (×2), 2.25 and 2.30 (×2) Å and 2 Mo at 2.83 and 2.85 Å. From it, that site's other neighbours are 1 S at 3.30 Å. The sheet bends by 0.2 Å across the cell."}]}, {"charge": 0, "method": "HSE06", "net_spin_μB": 2, "structure": "One Si lies 0.32 Å along the normal and 0.41 Å sideways from a site of Mo, with 5 S at 2.20 (×2), 2.25 (×2) and 2.28 Å and 2 Mo at 2.87 Å. From it, that site's other neighbours are 1 S at 3.21 Å.", "largest_moments_μB": ["Mo 0.44", "Mo 0.44", "Mo 0.35", "Mo 0.35", "S 0.12"], "Bader_charges_e": ["Si +2.44"], "one_electron_levels_in_the_gap_eV": {"HSE06": ["0.05: up, filled, 61% on Mo, 35% on S", "0.18 (×2): up, filled, 63% on Mo, 36% on S", "2.01: up, empty, 76% on Mo, 24% on S", "0.10: down, filled, 63% on Mo, 33% on S", "1.22: down, empty, 67% on Mo, 32% on S", "1.31: down, empty, 60% on Mo, 37% on S"], "r²SCAN+rVV10 with spin–orbit coupling": ["0.01: filled", "0.05: filled", "0.14: filled", "0.20: filled", "0.73: empty", "0.80: empty", "1.58: empty"]}, "nearest_atoms": ["Si 0.00 0.00 0.36", "S -1.82 -1.05 1.25", "S -0.38 1.48 -1.30", "S 1.09 -1.07 -1.30", "S -0.36 1.70 1.71", "S 1.29 -1.16 1.71", "S -2.11 -1.22 -1.74", "Mo 2.85 -0.16 0.11", "Mo 1.28 2.55 0.11", "Mo -1.96 2.59 0.06", "Mo 1.27 -2.99 0.06", "Mo -3.58 -0.24 -0.15", "Mo -2.00 -2.98 -0.15", "S 2.86 1.65 1.65"], "next_states_found": [{"higher_by_eV": {"HSE06": 0.03}, "net_spin_μB": 0, "structure": "One Si lies 0.31 Å along the normal and 0.41 Å sideways from a site of Mo, with 5 S at 2.20 (×2), 2.25 (×2) and 2.28 Å and 2 Mo at 2.87 Å. From it, that site's other neighbours are 1 S at 3.21 Å. Its moments are opposed (a broken-symmetry state), so this isn't a true gap between multiplets."}, {"higher_by_eV": {"HSE06": 0.15}, "net_spin_μB": 2, "structure": "One Si lies 0.06 Å sideways from a site of Mo, with 6 S at 2.29 (×4) and 2.40 (×2) Å and 2 Mo at 3.16 Å."}]}, {"charge": -1, "method": "HSE06", "net_spin_μB": 1, "structure": "One Si lies 0.29 Å along the normal and 0.38 Å sideways from a site of Mo, with 5 S at 2.21 (×2), 2.23 and 2.26 (×2) Å and 2 Mo at 2.90 Å. From it, that site's other neighbours are 1 S at 3.11 Å.", "largest_moments_μB": ["Mo 0.50", "Mo 0.21", "S 0.13"], "Bader_charges_e": ["Si +2.47"], "one_electron_levels_in_the_gap_eV": {"HSE06": ["0.20: up, filled, 63% on Mo, 32% on S, 5% on Si", "0.34: up, filled, 58% on Mo, 40% on S", "0.55: up, filled, 65% on Mo, 32% on S", "0.23: down, filled, 62% on Mo, 33% on S, 5% on Si", "0.58: down, filled, 64% on Mo, 35% on S", "1.40: down, empty, 59% on Mo, 38% on S"], "r²SCAN+rVV10 with spin–orbit coupling": ["0.02: filled", "0.15 (×2): filled", "0.34: filled", "0.54: filled", "0.58: filled", "0.91: empty"]}, "charge_correction_eV": 0.76, "nearest_atoms": ["Si 0.00 0.00 0.32", "S -1.76 -1.06 1.25", "S 1.09 -1.06 -1.31", "S -0.33 1.53 -1.32", "S 1.30 -1.15 1.68", "S -0.32 1.72 1.68", "S -2.04 -1.19 -1.71", "Mo 2.88 -0.18 0.10", "Mo 1.32 2.58 0.10", "Mo 1.25 -3.00 0.06", "Mo -3.52 -0.26 -0.16", "Mo -1.91 -3.00 -0.11", "Mo -1.91 2.62 0.05", "S 2.89 1.64 1.63"], "next_states_found": [{"higher_by_eV": {"HSE06": 0.02}, "net_spin_μB": 1, "structure": "One Si lies on a site of Mo, with 6 S at 2.27 (×2) and 2.33 (×4) Å."}]}, {"charge": -2, "method": "HSE06", "net_spin_μB": 0, "structure": "One Si lies on a site of Mo, with 6 S at 2.30 Å.", "Bader_charges_e": ["Si +2.47"], "one_electron_levels_in_the_gap_eV": {"HSE06": ["0.50: filled, 68% on Mo, 27% on S, 5% on Si", "0.62 (×2): filled, 65% on Mo, 33% on S"], "r²SCAN+rVV10 with spin–orbit coupling": ["0.49 (×2): filled", "0.57 (×2): filled", "0.63 (×2): filled"]}, "charge_correction_eV": 3.05, "nearest_atoms": ["Si 0.00 0.00 0.00", "S -1.54 -0.89 -1.46", "S 0.00 1.78 1.46", "S 1.54 -0.89 1.46", "S 0.00 1.78 -1.46", "S 1.54 -0.89 -1.46", "S -1.54 -0.89 1.46", "Mo -1.62 2.78 0.00", "Mo 1.63 2.78 0.00", "Mo -3.22 0.02 0.00", "Mo 1.60 -2.80 0.00", "Mo 3.22 0.02 0.00", "Mo -1.60 -2.80 0.00"]}], "lowest_neutral_shapes_of_the_search": [{"method": "r²SCAN+rVV10, roughly, in the small cell", "above_the_lowest_eV": 0.0, "net_spin_μB": 2, "structure": "One Si lies 0.34 Å along the normal and 0.43 Å sideways from a site of Mo, with 5 S at 2.20 (×2), 2.26 (×2) and 2.29 Å and 2 Mo at 2.87 Å. From it, that site's other neighbours are 1 S at 3.27 Å."}, {"method": "r²SCAN+rVV10, roughly, in the small cell", "above_the_lowest_eV": 0.15, "net_spin_μB": 2, "structure": "One Si lies 0.06 Å sideways from a site of Mo, with 6 S at 2.30 (×4) and 2.41 (×2) Å."}, {"method": "r²SCAN+rVV10, roughly, in the small cell", "above_the_lowest_eV": 0.27, "net_spin_μB": 0, "structure": "One Si lies 0.74 Å along the normal and 0.22 Å sideways from a site of Mo, with 4 S at 2.11 and 2.15 (×3) Å and 2 Mo at 3.06 and 3.09 Å. From it, that site's other neighbours are 2 S at 3.14 and 3.19 Å."}], "run_times": ["r²SCAN+rVV10 single point in our DFT code (48 atoms): 16 s on 4 vCPUs (AMD EPYC).", "r²SCAN+rVV10 rough relaxations of the search, up to eight in turn, in our DFT code, 17 runs (48 atoms): 38 to 876 s each on 4 vCPUs (AMD EPYC, Intel Xeon).", "relaxations with a learned potential, and not DFT (48 atoms): 3 s on one shared H100.", "relaxations with the learned potential PET-MAD, and not DFT (48 atoms): 123 s on 16 vCPUs (AMD EPYC).", "r²SCAN+rVV10 single point in our DFT code, 7 runs (108 atoms): 25 to 127 s each on 16 vCPUs (AMD EPYC, Intel Xeon).", "r²SCAN+rVV10 relaxation in our DFT code, 16 runs (108 atoms): 49 to 155 s each on 16 vCPUs (AMD EPYC, Intel Xeon).", "HSE06 single point in our DFT code (108 atoms): 13 s on one H200.", "HSE06 relaxation in our DFT code, 5 runs (108 atoms): 220 to 453 s each on 16 vCPUs (AMD EPYC).", "HSE06 relaxation in our DFT code (108 atoms): 17 s on one H100.", "HSE06 relaxation in our DFT code, 9 runs (108 atoms): 14 to 21 s each on one H200.", "HSE06 search for a lower electronic state in our DFT code, 5 runs (108 atoms): 27 to 48 s each on one H200.", "HSE06 search for a lower electronic state in our DFT code, 3 runs (108 atoms): 1,163 to 2,298 s each on 16 vCPUs (AMD EPYC 9755, Intel Xeon).", "r²SCAN+rVV10 search for a lower electronic state in our DFT code, 8 runs (108 atoms): 160 to 1,250 s each on 16 vCPUs (AMD EPYC, Intel Xeon).", "screened hybrid single point in our DFT code (108 atoms): 22 s on one H200.", "screened hybrid single point with a search for a lower electronic state in our DFT code, 5 runs (108 atoms): 40 to 75 s each on one H200.", "rev-vdW-DF2 single point in our DFT code (108 atoms): 21 s on 16 vCPUs (AMD EPYC).", "rev-vdW-DF2 relaxation with a search for a lower electronic state in our DFT code, 5 runs (108 atoms): 65 to 201 s each on 16 vCPUs (AMD EPYC).", "r²SCAN+rVV10 spin–orbit single point in our DFT code (108 atoms): 10 s on one H200.", "r²SCAN+rVV10 spin–orbit single point with a search for a lower electronic state in our DFT code, 2 runs (108 atoms): 17 to 31 s each on one H100.", "r²SCAN+rVV10 spin–orbit single point with a search for a lower electronic state in our DFT code, 3 runs (108 atoms): 18 to 40 s each on one H200."]}